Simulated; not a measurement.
{"material": "amorphous Al₇₄B₂₆ oxynitride with 22% N", "family": "silicate glasses and oxynitrides", "design": {"base": "Al", "second": "B", "second_percent": 26, "third": null, "third_percent": 0, "fourth": null, "fourth_percent": 0, "nitrogen": 22}, "nominal_atomic_percent": {"Al": 31.47, "B": 11.06, "N": 12.64, "O": 44.83}, "method": "One cell of this glass, which learned potentials quenched from the melt and DFT then relaxed. One cell's values scatter about the glass's. Springs kept the hot anions from pairing. So fast a quench leaves more disorder than a real glass has, and the composition may really crystallise or unmix. VASP then calculated the cells in r²SCAN+rVV10 at one k-point, without spin. A cell counts as relaxed if no force is over 0.15 eV/Å. A learned potential proposes how the ions follow a strain or a field, and directions in which it slides are pinned. That can leave one cell's modulus a fifth too high. The moduli are Voigt's averages, an upper bound. Neighbours are counted within 1.32 times the cation's usual distance to its three nearest anions, and their means are over the cations. The mean bond length averages each kind of bond's median. The formation energy is from the elements' crystals and molecules, whose runs had their own cutoff and k-meshes, with no correction. The electrons' responses are plain r²SCAN's. The spectrum is of independent electrons on a finer mesh, with the empty bands raised by HSE06's shift. Tauc's line is fitted where α is 30,000 to 200,000 per cm, and no gap is given where it ends well below the cells' lowest transitions. The index is at 633 nm, from ε∞ in a finite field, with that spectrum's dispersion.", "check_against_measurements": {"summary": "Against measurements on dense films and bulk glasses of oxides and oxynitrides, this method's mean error, and its root-mean-square error in a change, were: density 1% low and 5% (45 cases); Young's modulus 18% low and 21% (29 cases); index 1% high and 3% (34 cases); dielectric constant κ 3% low and 37% (76 cases); Tauc gap 13% low and 23% (31 cases, and 1 with no value). Over amorphous materials of all sorts, they were 1% high and 2% for 50 bond lengths, and 1% high and 13% for 53 coordination numbers. No formation energy or thermal conductivity was compared.", "properties": {"density": {"bar": "met", "least_change_taken_as_resolved": "12%"}, "Young's modulus": {"bar": "missed, with an error in a change of 21% (23% among films), against a bar of 11% and 64% for predicting no change", "least_change_taken_as_resolved": "26%"}, "refractive index": {"bar": "missed, with an error in a change of 4.1% among films, against a bar of 3.5% and 19% for predicting no change", "least_change_taken_as_resolved": "7%"}, "dielectric constant κ": {"bar": "missed, with an error in a change of 37% (45% among films), against a bar of 15% and 90% for predicting no change", "least_change_taken_as_resolved": "57%"}, "Tauc gap": {"bar": "missed, with an error in a change of 23%, against a bar of 9% and 39% for predicting no change", "least_change_taken_as_resolved": "26%"}, "mean bond length": {"bar": "missed, with an error in a change of 2.7% among films, against a bar of 2% and 22% for predicting no change", "least_change_taken_as_resolved": "4%"}, "mean coordination number": {"bar": "missed, with an error in a change of 13% (15% among films), against a bar of 10% and 69% for predicting no change", "least_change_taken_as_resolved": "17%"}}}, "caution": "Some of these results are doubtful; see the notes after them.", "atoms_in_the_cell": {"Al": 32, "B": 11, "N": 13, "O": 45}, "density_g_per_cm3": 2.8, "youngs_modulus_gpa": 125.443, "mean_coordination": 4.047, "mean_bond_length_angstrom": 1.753, "formation_energy_ev_per_atom": -2.577, "static_dielectric_constant": 7.017, "refractive_index": 1.705, "tauc_gap_ev": 5.496, "bulk_modulus_gpa": 94.96, "shear_modulus_gpa": 49.007, "electronic_dielectric_constant": 2.855, "hse06_gap_between_levels_at_gamma_ev": 5.061, "failures": [], "structure_from_the_learned_potential": {"cubic_cell_side_angstrom": 10.383, "positions_angstrom": {"Al": [[0.221, 2.55, 6.872], [0.355, 9.852, 6.779], [1.831, 1.223, 1.01], [6.75, 1.667, 3.195], [7.402, 5.603, 8.231], [7.301, 2.488, 6.385], [9.863, 2.921, 1.598], [1.589, 5.628, 0.484], [3.958, 8.696, 9.355], [10.325, 5.367, 2.642], [4.952, 7.932, 1.94], [3.011, 5.644, 3.255], [9.162, 6.067, 10.368], [7.794, 4.059, 3.598], [5.312, 9.659, 7.127], [3.679, 2.817, 4.258], [9.785, 0.043, 2.332], [3.905, 0.359, 3.017], [5.637, 6.462, 4.625], [6.781, 2.232, 0.567], [0.318, 8.978, 10.06], [4.855, 5.758, 10.283], [6.716, 7.97, 10.299], [7.444, 9.917, 1.459], [1.939, 3.427, 8.87], [3.594, 3.3, 1.214], [8.628, 6.441, 5.118], [5.094, 4.539, 7.305], [1.055, 1.18, 4.181], [9.004, 7.839, 7.898], [8.991, 2.943, 9.036], [7.799, 7.062, 2.701]], "B": [[0.725, 6.352, 8.79], [2.939, 9.963, 5.477], [3.306, 2.985, 7.031], [6.15, 0.305, 9.427], [0.774, 5.083, 5.315], [9.594, 8.865, 4.565], [3.314, 5.647, 5.677], [2.738, 8.678, 7.512], [5.177, 0.874, 5.353], [6.074, 4.175, 1.457], [6.935, 7.858, 6.455]], "N": [[0.459, 1.504, 2.264], [2.072, 9.291, 6.431], [4.264, 10.293, 5.825], [7.886, 6.76, 6.737], [6.79, 8.224, 1.821], [8.001, 7.109, 9.384], [4.594, 5.724, 5.968], [7.281, 5.769, 4.006], [2.171, 5.492, 5.028], [5.055, 1.458, 4.024], [6.898, 3.331, 2.209], [0.464, 6.98, 10.117], [4.841, 7.59, 0.059]], "O": [[1.558, 5.219, 8.974], [0.077, 6.718, 7.685], [9.578, 8.837, 5.922], [0.271, 1.049, 5.891], [6.057, 5.502, 1.235], [2.502, 0.042, 4.22], [3.321, 1.609, 1.925], [10.368, 9.712, 3.837], [7.518, 2.666, 4.641], [1.49, 10.103, 0.299], [1.993, 2.61, 4.39], [0.299, 2.787, 8.708], [8.807, 7.89, 3.98], [4.166, 3.089, 5.992], [1.588, 6.017, 2.317], [6.223, 0.882, 1.551], [6.526, 1.59, 9.31], [10.004, 9.333, 8.381], [0.311, 4.155, 6.136], [6.203, 1.063, 6.301], [2.115, 2.42, 7.257], [5.638, 5.505, 8.72], [9.465, 3.86, 3.062], [4.948, 10.211, 8.884], [3.757, 4.049, 2.936], [9.296, 9.465, 0.952], [8.564, 4.654, 9.258], [6.172, 7.97, 5.339], [3.71, 3.739, 8.141], [0.252, 4.434, 0.938], [8.756, 2.338, 7.356], [4.446, 6.735, 3.266], [8.643, 2.391, 0.334], [10.217, 5.804, 4.519], [3.321, 5.093, 0.549], [6.873, 8.856, 7.388], [4.01, 9.29, 2.205], [6.938, 9.741, 10.043], [8.141, 0.476, 2.888], [2.266, 8.568, 8.813], [4.107, 8.317, 7.55], [6.761, 4.044, 7.075], [2.331, 2.697, 0.046], [9.028, 6.246, 1.768], [5.273, 3.408, 0.522]]}}, "structure_relaxed_by_dft": {"cubic_cell_side_angstrom": 10.378, "positions_angstrom": {"Al": [[0.22, 2.55, 6.873], [0.345, 9.848, 6.785], [1.84, 1.227, 1.006], [6.748, 1.658, 3.197], [7.398, 5.603, 8.232], [7.292, 2.468, 6.396], [9.865, 2.924, 1.597], [1.592, 5.624, 0.482], [3.941, 8.701, 9.36], [10.321, 5.373, 2.644], [4.945, 7.923, 1.932], [3.014, 5.638, 3.253], [9.161, 6.052, 10.362], [7.799, 4.053, 3.616], [5.315, 9.68, 7.135], [3.67, 2.806, 4.248], [9.79, 0.044, 2.317], [3.894, 0.351, 3.015], [5.636, 6.475, 4.624], [6.776, 2.237, 0.57], [0.332, 8.965, 10.049], [4.855, 5.75, 10.271], [6.713, 7.96, 10.287], [7.451, 9.91, 1.451], [1.936, 3.433, 8.863], [3.6, 3.302, 1.21], [8.634, 6.451, 5.118], [5.095, 4.536, 7.292], [1.044, 1.175, 4.179], [8.994, 7.838, 7.893], [8.979, 2.933, 9.034], [7.792, 7.056, 2.694]], "B": [[0.727, 6.356, 8.776], [2.924, 9.956, 5.473], [3.309, 2.971, 7.024], [6.151, 0.309, 9.431], [0.779, 5.084, 5.321], [9.585, 8.869, 4.559], [3.315, 5.663, 5.687], [2.729, 8.676, 7.505], [5.163, 0.865, 5.352], [6.085, 4.182, 1.463], [6.928, 7.86, 6.454]], "N": [[0.47, 1.51, 2.264], [2.057, 9.28, 6.422], [4.246, 10.29, 5.83], [7.874, 6.76, 6.735], [6.78, 8.224, 1.817], [8.004, 7.102, 9.378], [4.6, 5.745, 5.972], [7.278, 5.769, 4.012], [2.175, 5.485, 5.033], [5.053, 1.446, 4.022], [6.894, 3.333, 2.224], [0.466, 6.974, 10.107], [4.837, 7.584, 0.055]], "O": [[1.573, 5.22, 8.96], [0.072, 6.718, 7.669], [9.566, 8.836, 5.921], [0.267, 1.046, 5.892], [6.077, 5.505, 1.214], [2.494, 0.043, 4.207], [3.329, 1.612, 1.925], [10.364, 9.721, 3.834], [7.511, 2.656, 4.65], [1.497, 10.097, 0.306], [1.984, 2.604, 4.393], [0.296, 2.789, 8.71], [8.8, 7.892, 3.969], [4.165, 3.093, 5.979], [1.589, 6.008, 2.319], [6.226, 0.877, 1.549], [6.533, 1.595, 9.304], [9.994, 9.323, 8.381], [0.305, 4.155, 6.141], [6.193, 1.043, 6.316], [2.112, 2.413, 7.255], [5.638, 5.501, 8.711], [9.463, 3.86, 3.061], [4.936, 10.215, 8.898], [3.76, 4.041, 2.935], [9.295, 9.46, 0.946], [8.552, 4.64, 9.257], [6.179, 7.991, 5.322], [3.713, 3.734, 8.137], [0.255, 4.433, 0.935], [8.753, 2.321, 7.355], [4.452, 6.722, 3.255], [8.638, 2.39, 0.346], [10.212, 5.805, 4.518], [3.326, 5.098, 0.557], [6.866, 8.857, 7.395], [4.0, 9.277, 2.204], [6.94, 9.732, 10.036], [8.147, 0.476, 2.883], [2.249, 8.561, 8.81], [4.107, 8.328, 7.557], [6.759, 4.031, 7.071], [2.338, 2.698, 0.043], [9.023, 6.242, 1.767], [5.277, 3.404, 0.524]]}}, "notes_on_the_results": {"known_limit": "Over the 6 cells of amorphous Al₇₄B₂₆ oxynitride with 22% N, 5 of the 66 B atoms have only two neighbours. The learned potential's fast quench often leaves such atoms, so boron's coordination here, and the properties that depend on it, needn't be a real glass's."}, "run_times": ["melt and quench on the learned potential PET-MAD-S 1.6 (with VASP's single points, to correct its pressure), 6 runs (99 to 101 atoms): 5,616 to 7,744 s each on 4 vCPUs (AMD EPYC).", "r²SCAN+rVV10 relaxation in VASP, 6 runs (99 to 101 atoms): 137 to 426 s each on 16 vCPUs (AMD EPYC, Intel Xeon).", "r²SCAN response to a field in VASP, 4 runs (99 to 101 atoms): 534 to 1,086 s each on 16 vCPUs (AMD EPYC).", "r²SCAN+rVV10 force constants in VASP, 4 runs (99 to 101 atoms): 361 to 760 s each on 16 vCPUs (AMD EPYC, Intel Xeon).", "r²SCAN+rVV10 elastic constants in VASP, 6 runs (99 to 101 atoms): 496 to 1,030 s each on 16 vCPUs (AMD EPYC, Intel Xeon).", "HSE06 levels in VASP, 4 runs (99 to 101 atoms): 121 to 176 s each on 16 vCPUs (AMD EPYC).", "r²SCAN optical spectrum in VASP, 4 runs (99 to 101 atoms): 288 to 1,043 s each on 16 vCPUs (AMD EPYC, Intel Xeon)."]}